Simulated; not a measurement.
{"formula": "FeP2O7", "space_group": "Cc", "property": "band gap", "method": {"name": "HSE06, without phonons or spin–orbit coupling", "program": "dft", "known_error": "In our tests on 44 magnetic insulators of 3d metals, HSE06 missed the measured gap, mostly an edge of absorption, by 0.7 eV on average, and was usually too wide."}, "notes": ["Whether the gap is direct is judged in the zone of the magnetic cell, which is twice as large as the crystal's primitive cell and folds its bands.", "The remaining notes are on the crystal's structure and ground state.", "r²SCAN+U can choose the wrong magnetic order, or give one to a crystal that really has none."], "caution": "The crystal's structure or ground state is in some doubt; see the notes after the results.", "structure": {"cell": {"a": 6.949, "b": 8.19, "c": 9.553, "beta": 108.17}, "sites": [["Fe", "4a", 0, 0.1805, 0], ["P", "4a", 0.1351, 0.4717, 0.2422], ["P", "4a", 0.2423, -0.0022, 0.3084], ["O", "4a", 0.0761, 0.0382, 0.167], ["O", "4a", 0.168, 0.3527, 0.1307], ["O", "4a", 0.1788, 0.1417, 0.8898], ["O", "4a", 0.1147, 0.3618, 0.6637], ["O", "4a", 0.2935, 0.4761, 0.3909], ["O", "4a", 0.318, 0.1442, 0.4058], ["O", "4a", 0.4254, 0.0801, 0.7634]], "relaxed_in": "r²SCAN+U (U = 2.5 eV on Fe)", "starting_structure": "a calculated one from the Alexandria database"}, "values": {"band_gap_eV": 2.16, "gap_type": "indirect", "least_direct_gap_eV": 2.2, "sizes_of_the_largest_moments_within_atomic_spheres_μB": {"Fe": 3.98, "O": 0.53}}, "ground_state": {"method": "r²SCAN+U", "program": "dft", "energy_above_hull_meV_per_atom": 139, "band_gap_eV": 0.91, "magnetic_order": "antiferromagnetic"}, "notes_on_the_results": {"notes": ["The remaining notes are on the crystal's structure and ground state.", "The crystal's relaxation moved far from the starting structure.", "Another structure of this formula, one from the Materials Project in space group P2_1/c, lies 41 meV per atom below the crystal."]}, "run_times": {"this_property": ["HSE06 single point with band energies (40 atoms, 20 k-points, bands at 9 k-points, spin-polarised): 4.4 min on 16 vCPUs (Intel Xeon)."]}}